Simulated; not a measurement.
{"material": "P6₃/mmc PtSb(10-10) on Pnma ZrGe(110)", "family": "joints between two conductors", "design": {"substrate": "ZrGe", "film": "PtSb", "fit": 1}, "method": "One abrupt interface between two stoichiometric slabs in vacuum, at 0 K, with the film strained to the substrate. Indices are on the axes of each space group's standard setting. Each crystal was relaxed beforehand in r²SCAN+rVV10 in VASP. The learned potential PET-MAD ranked its faces and endings, and with D3 chose the arrangement, and but for magnetic metals and some other magnets set the film's thinning and inner displacements and each slab's far face, which DFT holds as they are. r²SCAN+rVV10 in our DFT code (PAW, 480 eV, dipole correction) relaxed up to 6 Å on each side of the interface, and the same atoms of each slab alone, for up to three pairs of endings. The values are those of the pair with the highest work of separation less the cost of its two cuts, which is the potential's less what the bare slabs gain in DFT.", "check_against_measurements": {"summary": "The works were compared with published values for 30 pairs. The 6 pairs of solid elements, whose values rest on estimated surface energies, were 0.27 J/m² off (root mean square), but the 24 of a metal on a carbide, nitride or boride, mostly measured as liquid drops and then raised by 28% (the median by which the solid metals' calculated surface energies exceed their liquids' measured surface tensions), were 1.3 J/m² too high on average, and their differences hardly beat predicting none (1.15 against 1.26 J/m²). The work functions of 41 faces, nearly all of elements, were 0.31 eV off, and 0.11 eV too low on average. Works between other compounds, and the distance, are unchecked. About a fifth of the library was added after this comparison: most of its magnets, ordered alloys and semimetals, every crystal of over 24 atoms, and those with Pr, Nd or a noble gas.", "properties": {"work of separation": {"bar": "missed, with an error in a change of 1.18 J/m², against a bar of 0.45 and 1.44 for predicting no change", "least_change_taken_as_resolved": "1.45 J/m²"}, "contact potential": {"bar": "missed, with an error in a change of 0.41 eV, against a bar of 0.30 and 0.82 for predicting no change", "least_change_taken_as_resolved": "0.45 eV"}}}, "warnings": ["Nothing tests how far the two crystals would react in time, or whether this interface could be grown. Other faces, endings or oxygen contents can give very different values."], "substrate": {"formula": "ZrGe", "space_group": "Pnma", "lattice_lengths_A": [7.081, 3.903, 5.399], "face": "(110)", "cells_in_the_ending": 1, "outer_planes_before_relaxing": "Ge, Zr at 0.4 Å, Zr at 0.9 Å, Ge at 1.4 Å", "on_the_relaxed_bare_face": "each element's outermost atom lies at a depth of 0.0 Å for Ge and 0.6 Å for Zr", "bare_work_function_eV": 4.0}, "film": {"formula": "PtSb", "space_group": "P6_3/mmc", "lattice_lengths_A": [4.16, 4.16, 5.52], "face": "(10-10)", "cells_in_the_ending": 1, "outer_planes_before_relaxing": "Sb, Pt₂ at 1.2 Å, Sb at 2.4 Å", "on_the_relaxed_bare_face": "each element's outermost atom lies at a depth of 0.0 Å for Sb and 1.3 Å for Pt", "note": "The lattice lengths are the unstrained crystal's, and the bare levels the strained film's.", "bare_work_function_eV": 4.6}, "fit": "2 cells of PtSb(10-10) on 1 of ZrGe(110), with [0001] along [001], in 43.7 Å² and 60 atoms; the film is strained by −2.2% and −2.8% in the plane and +2.8% along its normal", "values": {"work_of_separation_J_per_m2": 1.7, "shortest_distance_across_A": 2.54, "contact_potential_eV": 0.59}, "standard_errors": {}, "definitions": {"work_of_separation_J_per_m2": "The energy to part the interface into two relaxed slabs, with the film still strained.", "shortest_distance_across_A": "The shortest distance between an atom of the substrate and one of the film.", "contact_potential_eV": "The film's work function less the substrate's, on the bare faces that join."}, "search": ["the learned potential PET-MAD, with D3's dispersion, relaxed 32 placings of 2 pairs of endings, and has a work of separation of 1.97 J/m² for this one", "ZrGe ends, before relaxing and in one cell of its face, in Ge, Zr at 0.4 Å, Zr at 0.9 Å, Ge at 1.4 Å", "PtSb ends, before relaxing and in one cell of its face, in Sb, Pt₂ at 1.2 Å, Sb at 2.4 Å"], "other_endings": ["in the same DFT with ZrGe ending in Zr, Ge at 0.4 Å, Ge at 0.8 Å, Zr at 1.2 Å, which ranks 0.13 J/m² behind: contact potential +0.90 eV and work of separation 1.56 J/m², with a bare work function of 3.70 eV for ZrGe and Pt–Ge nearest across (its joined cell's furthest atom, of Pt, moved 0.59 Å)"], "bonding": "shortest distance across 2.54 Å (Pt–Ge, the film's atom first); contacts within 1.17 times their covalent radii and 0.7 Å of both atoms' shortest: Pt–Ge 4.6 per nm² at 2.54–2.57 Å, Sb–Zr 11.5 per nm² at 2.78–3.37 Å, Sb–Ge 2.3 per nm² at 2.99 Å, Pt–Zr 4.6 per nm² at 3.01–3.03 Å", "structure": {"cell_A": [[5.399, 0.0, 0.0], [0.0, 8.085, 0.0], [0.0, 0.0, 40.32]], "symbols": "Ge Zr Zr Ge Ge Zr Zr Ge Ge Zr Zr Ge Ge Zr Zr Ge Ge Zr Zr Ge Ge Zr Zr Ge Ge Zr Zr Ge Sb Pt Pt Sb Sb Pt Pt Sb Sb Pt Pt Sb Sb Pt Pt Sb Sb Pt Pt Sb Sb Pt Pt Sb Sb Pt Pt Sb Sb Pt Pt Sb", "substrate_atoms": 28, "positions_from_the_learned_potential_A": [[0.64, 5.75, 7.08], [3.32, 5.12, 7.73], [1.99, 8.08, 8.27], [4.63, 7.48, 8.2], [1.98, 2.7, 8.65], [4.74, 1.87, 9.37], [0.69, 4.98, 9.79], [3.52, 4.16, 10.24], [0.75, 7.61, 10.59], [3.39, 6.82, 10.98], [1.98, 1.88, 11.46], [4.55, 1.05, 11.95], [1.87, 4.52, 12.25], [4.69, 3.69, 12.69], [0.71, 6.82, 13.2], [3.54, 6.01, 13.61], [0.85, 1.39, 13.96], [3.43, 0.55, 14.41], [2.0, 3.71, 14.93], [4.59, 2.87, 15.34], [1.9, 6.39, 15.58], [4.7, 5.52, 16.08], [0.8, 0.6, 16.61], [3.61, 7.91, 17.13], [0.69, 3.2, 17.43], [3.42, 2.41, 17.85], [1.92, 5.64, 18.11], [4.57, 5.7, 18.76], [4.56, 1.82, 33.24], [3.21, 3.84, 31.96], [0.5, 3.84, 31.96], [1.86, 5.86, 30.81], [4.55, 3.84, 29.61], [3.2, 5.86, 28.36], [0.51, 5.87, 28.36], [1.86, 3.84, 27.1], [4.55, 1.82, 25.95], [3.18, 3.86, 24.68], [0.49, 3.85, 24.67], [1.81, 5.88, 23.36], [4.45, 3.86, 22.27], [3.21, 1.71, 20.9], [0.43, 1.79, 21.24], [1.79, 3.69, 20.08], [4.56, 5.86, 33.24], [3.21, 7.88, 31.96], [0.5, 7.89, 31.96], [1.86, 1.82, 30.81], [4.55, 7.88, 29.61], [3.2, 1.82, 28.36], [0.51, 1.82, 28.36], [1.86, 7.89, 27.1], [4.55, 5.86, 25.95], [3.2, 7.86, 24.69], [0.5, 7.88, 24.7], [1.88, 1.8, 23.48], [4.52, 7.83, 22.27], [3.15, 5.97, 20.85], [0.46, 5.87, 20.92], [1.62, 0.07, 19.54]], "relaxed_positions_A": [[0.64, 5.75, 7.08], [3.32, 5.12, 7.73], [1.99, 8.08, 8.27], [4.63, 7.48, 8.2], [1.98, 2.7, 8.65], [4.74, 1.87, 9.37], [0.69, 4.98, 9.79], [3.52, 4.16, 10.24], [0.75, 7.61, 10.59], [3.39, 6.82, 10.98], [1.98, 1.88, 11.46], [4.55, 1.05, 11.95], [1.87, 4.52, 12.25], [4.69, 3.69, 12.69], [0.71, 6.82, 13.2], [3.53, 6.03, 13.62], [0.83, 1.4, 13.96], [3.42, 0.57, 14.44], [2.0, 3.73, 14.92], [4.6, 2.9, 15.36], [1.9, 6.41, 15.6], [4.68, 5.55, 16.13], [0.78, 0.63, 16.62], [3.58, 7.92, 17.17], [0.7, 3.23, 17.45], [3.42, 2.45, 17.88], [1.89, 5.65, 18.13], [4.54, 5.69, 18.83], [4.57, 1.84, 33.35], [3.22, 3.86, 32.06], [0.51, 3.86, 32.06], [1.87, 5.88, 30.91], [4.57, 3.86, 29.71], [3.22, 5.88, 28.47], [0.52, 5.88, 28.46], [1.87, 3.86, 27.2], [4.57, 1.84, 26.05], [3.2, 3.9, 24.76], [0.5, 3.84, 24.79], [1.81, 5.9, 23.44], [4.43, 3.85, 22.34], [3.26, 1.74, 20.82], [0.48, 1.83, 21.35], [1.82, 3.77, 20.17], [4.57, 5.88, 33.35], [3.22, 7.9, 32.06], [0.51, 7.9, 32.06], [1.87, 1.84, 30.91], [4.57, 7.9, 29.71], [3.22, 1.84, 28.47], [0.52, 1.84, 28.46], [1.87, 7.9, 27.2], [4.57, 5.88, 26.05], [3.23, 7.88, 24.75], [0.53, 7.9, 24.8], [1.9, 1.83, 23.56], [4.51, 7.9, 22.32], [3.06, 6.16, 20.85], [0.38, 5.84, 21.08], [1.6, 0.13, 19.51]], "largest_force_eV_per_A": 0.052}, "run_times": ["structure search with the learned potential PET-MAD and D3 (60 atoms): 150 s on 16 vCPUs (AMD EPYC).", "r²SCAN+rVV10 relaxation of a slab in our DFT code, 5 runs (28 to 60 atoms): 31 to 131 s each on 16 vCPUs (AMD EPYC).", "r²SCAN+rVV10 single point of a slab in our DFT code, 5 runs (28 to 60 atoms): 26 to 124 s each on 16 vCPUs (AMD EPYC, Intel Xeon)."]}